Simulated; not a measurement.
{"formula": "Sc2RhPuO8", "space_group": "Cmmm", "property": "electric field gradients and quadrupole couplings", "method": {"name": "r²SCAN+U (U = 1 eV on Pu)", "program": "dft", "known_error": "In our tests on 74 crystals, none a known magnet or with a U, 83 quadrupole couplings lay typically 10% from the measured ones, but small ones can be far off, and in four salts with nearly degenerate d orbitals Fe's Mössbauer splittings were mostly 1.6 to 3 times too large."}, "notes": ["The gradients are for atoms at rest. Vzz is the tensor's principal value of largest size. A coupling is the size of eQVzz/h, for the isotope's tabulated quadrupole moment Q (Stone, IAEA, INDC(NDS)-0833, 2021). A site's number counts its element's sites in the structure's order.", "Spin–orbit coupling is left out, which can move the gradients at and beside Pu. In our tests it moved some heavy elements' by next to nothing, and Bi's in Bi₂Se₃ by over half.", "The gradients are those of the magnetic state, whose order, uneven filling of the orbitals or slight distortion can give a site a gradient or an asymmetry that the structure's symmetry forbids. Where it makes a site's atoms differ, the largest is given. An NQR line leaves out the hyperfine field of that order, which would split it.", "The remaining notes are on the crystal's structure and ground state.", "The magnetic orders were compared without spin–orbit coupling, which is strong on Rh, and can change which is lowest.", "r²SCAN+U can choose the wrong magnetic order, or give one to a crystal that really has none."], "caution": "Some of these results are doubtful; see the notes after them.", "values": {"sites": {"Sc": {"Vzz_1e21_V_per_m2": -2.11, "asymmetry": 0.71, "Vzz_axis": "along c", "isotope": "45Sc", "quadrupole_coupling_size_MHz": 11.2, "highest_NQR_line_MHz": 2.28}, "Rh": {"Vzz_1e21_V_per_m2": 14.1, "asymmetry": 0.28}, "Pu": {"Vzz_1e21_V_per_m2": null}, "O1": {"Vzz_1e21_V_per_m2": 7.12, "asymmetry": 0.93, "isotope": "17O", "quadrupole_coupling_size_MHz": 4.41, "highest_NQR_line_MHz": 1.18}, "O2": {"Vzz_1e21_V_per_m2": 3.75, "asymmetry": 0.6, "isotope": "17O", "quadrupole_coupling_size_MHz": 2.32, "highest_NQR_line_MHz": 0.656}, "O3": {"Vzz_1e21_V_per_m2": -7.39, "asymmetry": 0.92, "isotope": "17O", "quadrupole_coupling_size_MHz": 4.58, "highest_NQR_line_MHz": 1.23}}}, "structure": {"cell": {"a": 6.67, "b": 6.867, "c": 6.39}, "sites": [["Sc", "4k", 0, 0, 0.2389], ["Rh", "2b", 0.5, 0, 0], ["Pu", "2c", 0.5, 0, 0.5], ["O", "4g", 0.208, 0, 0], ["O", "4h", 0.1951, 0, 0.5], ["O", "8n", 0, 0.3099, 0.2392]], "relaxed_in": "r²SCAN+U (U = 1 eV on Pu)", "starting_structure": "a calculated one from the Alexandria database"}, "ground_state": {"method": "r²SCAN+U", "program": "dft", "energy_above_hull_meV_per_atom": 123, "magnetic_order": "antiferromagnetic"}, "notes_on_the_results": {"notes": ["In 10²¹ V/m², Vzz comes out as +60.8 (asymmetry 0.42) at Pu. That isn't given as a value, since the f shell may be partly filled, and this calculation can't be relied on for which of its orbitals are filled.", "Where the asymmetry is near 1, Vzz's sign and axis say little.", "The remaining notes are on the crystal's structure and ground state.", "The ground state's moments on plutonium are the spins alone, without the orbital moments that spin–orbit coupling brings. The real moments on plutonium, and their order, may be quite different, or they may vanish.", "An order of the f orbitals strains the crystal by up to 0.3% and shifts atoms by up to 0.01 Å, which is averaged out in the structure that is given.", "The electrons with a U may settle in several states, and this is the lowest that a search found in this cell.", "The crystal has moments on Rh, which has no U, and in our tests on such compounds so narrow a gap in r²SCAN+U was typically a seventh of HSE06's."]}, "run_times": {"this_property": ["r²SCAN+U single point with electric field gradients (24 atoms, 320 k-points, spin-polarised): 3.0 min on 16 vCPUs (Intel Xeon)."]}}